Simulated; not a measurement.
{"formula": "Sc2SiSe", "space_group": "Cmcm", "property": "Bader charges", "method": {"name": "r²SCAN, with Bader's analysis of the density", "program": "our DFT code", "known_error": "In our tests on over 100 crystals, our DFT code's and VASP's mean charges of an element differed by 0.01 e in the median, and by about 0.3 e at most, in perchlorates, where our DFT code's match a calculation with all the electrons."}, "notes": ["Sites are numbered by element in the order of the structure's list, and are given only where an element's atoms differ by 0.05 e or more.", "A Bader charge is not an oxidation state: in a salt it's usually smaller, and in an alloy it also counts how the atoms share the space.", "Our own script averages the atoms' charges, and gives any maximum of the density on a bond between two like atoms of a non-metal or metalloid to those atoms.", "Electrons between the atoms, as in an electride, count as an atom's unless the density has a maximum there."], "structure": {"cell": {"a": 3.881, "b": 21.044, "c": 3.757}, "sites": [["Sc", "4c", 0, 0.0634, 0.25], ["Sc", "4c", 0, 0.3306, 0.25], ["Si", "4c", 0, 0.46, 0.25], ["Se", "4c", 0, 0.1918, 0.25]], "relaxed_in": "r²SCAN", "starting_structure": "a calculated one from the Alexandria database"}, "values": {"mean_charges_e": {"Sc": 1.52, "Si": -1.56, "Se": -1.47}, "charges_of_unlike_sites_e": {"Sc1": 1.46, "Sc2": 1.58}, "mean_basin_volumes_Å3": {"Sc": 11.6, "Si": 24.9, "Se": 28.7}}, "ground_state": {"method": "r²SCAN", "program": "our DFT code", "energy_above_hull_meV_per_atom": 4, "magnetic_order": "none"}, "run_times": {"this_property": ["Our DFT code, r²SCAN single point with Bader charges (8 atoms, 640 k-points): 24 s on 4 vCPUs (AMD EPYC)."]}}